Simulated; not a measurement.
{"material": "amorphous Al₇₅Mg₁₉La₆ oxide", "nominal_atomic_percent": {"Al": 31.19, "La": 2.49, "Mg": 7.9, "O": 58.42}, "how_its_cells_were_made": "The learned potential PET-MAD-S 1.6 cooled 6 melts of about 101 atoms (starting temperature 3100 to 3400 K) at 67 to 75 K/ps, with its pressure corrected to DFT's, to 45% of their starting temperature, and then to 300 K in a few ps. VASP, in r²SCAN+rVV10 without spin, then relaxed each glass's atoms and volume at 0 K. Springs kept the hot anions from pairing. So fast a quench leaves more disorder than a real glass has, and the composition may really crystallise or unmix.", "cell": "Number 5 of 6. One cell's values scatter about the glass's.", "atoms_in_the_cell": {"Al": 31, "La": 3, "Mg": 8, "O": 59}, "structure": {"method": "A learned potential's quench, last relaxed in r²SCAN+rVV10 by our DFT code.", "cubic_cell_side_angstrom": 10.493, "positions_angstrom": {"Al": [[10.41, 8.77, 5.24], [8.19, 2.98, 5.15], [0.81, 2.13, 9.38], [4.73, 8.65, 6.34], [3.58, 7.8, 0.94], [1.84, 0.22, 2.38], [10.36, 8.52, 8.35], [6.87, 6.66, 7.4], [6.16, 0.91, 6.5], [8.82, 1.13, 8.11], [9.99, 2.29, 1.6], [3.54, 1.88, 8.28], [4.74, 8.57, 9.12], [4.33, 4.85, 7.56], [10.44, 3.84, 6.97], [5.05, 1.32, 1.85], [5.05, 7.14, 3.5], [10.41, 1.37, 5.4], [9.43, 5.9, 9.03], [2.77, 8.4, 4.36], [9.67, 10.19, 0.36], [1.67, 6.54, 6.99], [9.5, 4.96, 1.72], [7.86, 9.1, 6.15], [4.97, 3.49, 10.47], [2.3, 10.05, 6.73], [2.08, 10.07, 9.81], [6.15, 0.71, 9.33], [5.68, 3.34, 5.52], [1.32, 3.24, 3.46], [4.14, 4.18, 2.47]], "La": [[0.27, 7.74, 1.91], [7.23, 7.77, 0.58], [1.9, 5.04, 9.94]], "Mg": [[7.47, 2.47, 0.58], [4.96, 0.02, 4.11], [3.07, 2.47, 5.39], [6.89, 4.57, 2.61], [8.17, 0.07, 3.06], [7.31, 3.79, 8.39], [10.35, 5.48, 4.69], [8.08, 7.49, 3.93]], "O": [[4.95, 7.27, 10.47], [3.47, 9.24, 10.37], [0.98, 5.18, 6.22], [6.86, 3.82, 4.36], [4.29, 7.42, 5.09], [0.41, 6.79, 8.35], [5.13, 5.51, 2.94], [9.51, 8.75, 9.85], [0.37, 4.62, 2.87], [7.02, 2.57, 6.54], [0.73, 10.34, 5.68], [2.07, 6.98, 0.69], [8.95, 9.14, 1.76], [1.2, 3.39, 8.24], [7.7, 0.08, 7.25], [1.48, 9.26, 3.35], [1.66, 7.93, 5.83], [7.92, 6.72, 8.83], [9.22, 4.36, 8.27], [3.46, 9.78, 5.23], [4.11, 3.53, 8.83], [5.16, 1.13, 7.97], [9.28, 4.21, 5.58], [3.54, 0.67, 2.47], [6.09, 5.07, 7.43], [5.46, 3.06, 2.03], [8.85, 1.05, 1.19], [6.45, 7.95, 2.94], [7.44, 7.34, 5.89], [8.97, 1.61, 4.35], [7.58, 1.78, 9.2], [3.01, 3.48, 3.54], [3.72, 9.27, 7.69], [6.05, 9.74, 5.71], [3.61, 4.28, 0.81], [2.67, 1.3, 6.91], [5.28, 1.63, 0.09], [4.15, 3.95, 6.09], [0.45, 3.04, 0.35], [1.02, 10.13, 0.82], [9.76, 2.02, 6.93], [2.42, 1.3, 9.57], [0.83, 1.71, 2.63], [3.63, 7.93, 2.73], [5.07, 1.68, 5.2], [8.33, 6.06, 2.41], [9.53, 8.65, 6.85], [8.71, 9.39, 4.6], [10.14, 7.31, 4.18], [3.07, 6.01, 7.93], [1.32, 9.51, 8.32], [5.57, 7.78, 7.71], [8.63, 3.46, 1.83], [6.6, 4.08, 10.27], [6.27, 0.45, 2.68], [6.17, 9.54, 9.73], [1.08, 2.65, 5.08], [9.97, 5.77, 0.24], [10.07, 0.83, 9.34]]}}, "density": {"method": "The volume that VASP's r²SCAN+rVV10 gave after the learned potential's quench.", "known_error": "It was 4% from the measured density (root mean square) in 45 oxide glasses and dense films.", "g_per_cm3": 3.44}, "thermal_conductivity": {"method": "Calculated by the harmonic theory of Allen and Feldman, in r²SCAN+rVV10 without spin, by our plane-wave PAW DFT code. That relaxed the cell's atoms again at its volume, to 0.003 eV/Å, and found its force constants by perturbation theory, at 500 eV and Γ. They were interpolated to 4×4×4 wavevectors, with the long-ranged forces of the Born charges. A mode's diffusivity sums its couplings to the others by the heat flux, and we gave that sum's delta function a Gaussian's standard deviation of 1.4 meV, which is four spacings of the lower half of the modes. The modes have Bose–Einstein statistics, and the structure is frozen at every temperature. Anharmonicity, the long free paths of sound waves, any electrons' heat and a film's interfaces are left out.", "known_error": "It usually reads low, and it failed its check on films. For about 55 bulk oxide glasses at room temperature, it gave a median 0.8 of the measured value, and 0.65 to 1.1 for eight in ten. About a quarter of those were measured as diffusivities, which we multiplied by our own heat capacities. For 19 oxide and nitride films the median was 0.8 too, but that range was 0.5 to 1.6, and it predicted the changes between one laboratory's films no better than assuming none. In–Zn and In–Ga–Zn oxides read 0.45 to 0.75, and no oxide of Hf or Zr could be checked. Other temperatures are nearly unchecked, and the cold values can be much lower still, as Si₃N₄'s was at 100 K.", "at_300_k_w_per_m_k": 1.29, "along_x_y_and_z_at_300_k_w_per_m_k": [1.37, 1.21, 1.3], "by_temperature_w_per_m_k": {"100 K": 0.505, "150 K": 0.798, "200 K": 1.02, "250 K": 1.18, "300 K": 1.29, "400 K": 1.44, "500 K": 1.52, "600 K": 1.57}}, "dielectric_response": {"method": "Perturbation theory in r²SCAN+rVV10 by our DFT code, on a shifted 2×2×2 mesh, with the ions' part from the harmonic modes at Γ. One soft mode can dominate that part in a cell.", "known_error": "These weren't themselves checked against measurements. In 356 oxide cells both constants were a median 2% above those of a method in VASP, whose static constant erred by about 25% against measured oxides. That one was 1.6 to 1.8 times too high for five of nine films with much La or Zr, and only 0.4 to 0.6 of the four highest measured constants, those of Nb₂O₅, SrTa₂O₆, LaLuO₃ and a bismuth borate.", "electronic_dielectric_constant": 2.93, "static_dielectric_constant": 8.7, "mean_born_charges_e": {"Al": 2.69, "La": 3.9, "Mg": 2.04, "O": -1.89}}, "run_times": ["r²SCAN+rVV10 relaxation, perturbation theory with a field and Allen–Feldman sums in our DFT code (101 atoms): 419 s on 16 vCPUs (AMD EPYC)."]}